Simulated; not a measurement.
{"material": "amorphous Ge₂₇In₁₈Se₂₉Te₂₆", "family": "infrared chalcogenide glasses", "design": {"base": "Ge", "second": "In", "second_percent": 18, "third": "Te", "third_percent": 26, "fourth": "Se", "fourth_percent": 29}, "nominal_atomic_percent": {"Ge": 27.0, "In": 18.0, "Se": 29.0, "Te": 26.0}, "method": "One cell of this glass, which learned potentials quenched from the melt and DFT then relaxed. One cell's values scatter about the glass's. The melts were cooled under a load, which was chosen to bring six trial glasses near their measured densities. So fast a quench leaves more disorder than a real glass has, and the composition may really crystallise or unmix. VASP then calculated the cells in r²SCAN+rVV10 at one k-point, without spin. A cell counts as relaxed if no force is over 0.15 eV/Å. A learned potential proposes how the ions follow a strain or a field, and directions in which it slides are pinned. That can leave one cell's modulus a fifth too high. The moduli are Voigt's averages, an upper bound. Neighbours are counted within 0.4 Å of the sum of their covalent radii but not across four-membered rings, and their means are over the atoms. The mean bond length averages each kind of bond's median. The formation energy is from the elements' crystals and molecules, whose runs had their own cutoff and k-meshes, with no correction. The electrons' responses are plain r²SCAN's. The spectrum is of independent electrons on a finer mesh, with the empty bands raised by HSE06's shift. Tauc's line is fitted where α is 100,000 to 400,000 per cm. The index is at 1550 nm, from that spectrum alone. The index leaves out the defects' absorption, below the Tauc gap or under 0.25 eV in r²SCAN. A nearly gapless cell's index can be a fifth from the others'.", "check_against_measurements": {"summary": "Against measurements on chalcogenide films and glasses, this method's mean error, and its root-mean-square error in a change, were: density 3% low and 4% (32 cases, and 1 with no value); Young's modulus 14% low and 20% (32 cases); index 7% high and 11% (18 cases); dielectric constant κ 4% high and 24% (8 cases, and 2 with no value); Tauc gap 22% low and 29% (27 cases). Over amorphous materials of all sorts, they were 1% high and 2% for 50 bond lengths, and 1% high and 13% for 53 coordination numbers. Between like materials the Tauc gap did no better than predicting no change. There were too few cases to judge dielectric constant κ. No formation energy or thermal conductivity was compared.", "properties": {"density": {"bar": "met", "least_change_taken_as_resolved": "10%"}, "Young's modulus": {"bar": "missed, with an error in a change of 20%, against a bar of 13% and 44% for predicting no change", "least_change_taken_as_resolved": "22%"}, "refractive index": {"bar": "missed, with an error in a change of 11%, against a bar of 3.5% and 22% for predicting no change", "least_change_taken_as_resolved": "13%"}, "mean bond length": {"bar": "missed, with an error in a change of 2.7% among films, against a bar of 2% and 22% for predicting no change", "least_change_taken_as_resolved": "4%"}, "mean coordination number": {"bar": "missed, with an error in a change of 13% (15% among films), against a bar of 10% and 69% for predicting no change", "least_change_taken_as_resolved": "17%"}}, "failed": {"Tauc gap, between like materials": "an error in a change of 29%, against a bar of 9% and 24% for predicting no change"}}, "atoms_in_the_cell": {"Ge": 27, "In": 18, "Se": 29, "Te": 26}, "density_g_per_cm3": 5.419, "youngs_modulus_gpa": 29.63, "mean_coordination": 3.2, "mean_bond_length_angstrom": 2.683, "formation_energy_ev_per_atom": -0.225, "bulk_modulus_gpa": 22.774, "shear_modulus_gpa": 11.546, "failures": [], "structure_from_the_learned_potential": {"cubic_cell_side_angstrom": 14.271, "positions_angstrom": {"Ge": [[13.743, 0.101, 10.75], [0.991, 8.167, 10.795], [3.877, 11.823, 1.681], [10.049, 5.473, 6.475], [10.004, 8.477, 13.443], [3.306, 9.052, 10.736], [5.118, 4.223, 13.762], [3.335, 13.002, 10.056], [12.586, 7.362, 8.812], [3.416, 1.373, 12.671], [13.525, 12.417, 0.727], [10.994, 12.021, 11.858], [8.907, 3.033, 8.381], [9.393, 4.108, 12.088], [1.97, 10.501, 0.892], [12.844, 4.898, 9.594], [11.349, 7.545, 6.648], [10.63, 11.685, 8.005], [11.542, 4.411, 1.233], [9.308, 0.344, 1.864], [12.928, 12.75, 8.079], [9.87, 7.59, 11.044], [1.97, 2.783, 9.36], [8.054, 8.291, 4.751], [3.406, 7.146, 3.301], [2.329, 8.1, 1.159], [5.09, 13.666, 6.04]], "In": [[5.306, 9.419, 12.577], [6.514, 2.331, 2.363], [13.695, 5.726, 4.495], [2.533, 13.958, 3.248], [2.333, 6.75, 7.197], [6.409, 4.99, 6.391], [5.823, 9.342, 8.293], [13.675, 1.81, 2.539], [1.001, 5.004, 13.629], [11.863, 12.372, 4.486], [2.197, 3.353, 5.091], [8.597, 11.535, 4.749], [4.507, 9.976, 4.959], [8.125, 5.619, 0.708], [5.396, 1.627, 8.911], [13.654, 9.103, 12.713], [7.434, 11.693, 0.583], [7.722, 12.189, 10.807]], "Se": [[11.61, 10.166, 14.024], [9.992, 13.302, 6.158], [0.11, 12.193, 9.981], [9.352, 8.811, 6.839], [13.34, 3.283, 0.126], [3.185, 12.313, 5.24], [4.985, 9.748, 2.433], [10.451, 10.55, 3.29], [1.042, 1.782, 11.479], [12.458, 7.957, 4.612], [3.884, 4.456, 6.814], [2.219, 8.446, 5.146], [7.248, 9.614, 10.554], [8.82, 2.093, 3.498], [7.109, 2.173, 7.026], [0.399, 4.861, 6.786], [0.08, 7.251, 0.435], [5.815, 13.392, 9.573], [6.504, 11.244, 6.388], [0.403, 8.523, 8.46], [9.792, 13.266, 9.681], [11.694, 9.092, 10.255], [5.937, 7.786, 6.031], [2.84, 3.196, 0.084], [0.669, 1.226, 4.798], [8.872, 12.921, 13.042], [11.858, 14.121, 2.479], [11.997, 3.829, 3.56], [0.967, 11.221, 13.103]], "Te": [[9.224, 1.933, 10.687], [6.254, 1.591, 13.967], [1.192, 0.129, 0.839], [10.573, 6.936, 1.378], [1.003, 5.48, 10.779], [4.44, 1.601, 4.119], [7.083, 13.1, 2.924], [9.467, 3.026, 0.252], [4.333, 3.324, 10.811], [3.265, 10.706, 8.576], [4.936, 12.097, 13.482], [10.908, 3.039, 6.74], [14.123, 11.909, 5.973], [7.426, 5.798, 12.23], [7.64, 8.926, 0.311], [11.586, 5.587, 11.934], [4.314, 7.033, 9.361], [1.641, 5.046, 2.918], [13.022, 1.103, 8.499], [5.788, 5.101, 2.106], [0.176, 10.63, 2.717], [8.446, 5.548, 4.416], [8.339, 5.618, 8.558], [3.829, 7.088, 13.487], [12.179, 0.004, 12.785], [2.934, 0.472, 7.944]]}}, "structure_relaxed_by_dft": {"cubic_cell_side_angstrom": 14.347, "positions_angstrom": {"Ge": [[13.785, 0.025, 11.044], [1.005, 8.168, 10.946], [3.858, 11.945, 1.722], [10.231, 5.409, 6.527], [9.896, 8.616, 13.601], [3.347, 8.976, 10.645], [5.11, 4.428, 13.934], [3.423, 13.046, 9.999], [12.724, 7.435, 8.935], [4.046, 1.324, 13.095], [13.478, 12.667, 0.708], [10.933, 12.09, 11.98], [9.068, 2.961, 8.483], [9.615, 4.139, 12.3], [1.89, 10.629, 0.91], [12.959, 4.988, 9.689], [11.511, 7.551, 6.722], [10.596, 11.806, 8.034], [12.117, 4.967, 1.107], [9.416, 0.494, 1.881], [12.822, 13.002, 8.219], [9.885, 7.622, 11.227], [1.767, 2.393, 9.677], [8.115, 8.188, 4.741], [3.362, 7.35, 3.141], [2.057, 8.2, 1.122], [5.522, 13.965, 5.03]], "In": [[5.336, 9.558, 12.348], [6.612, 2.499, 2.33], [13.876, 5.641, 4.721], [1.272, 13.345, 3.854], [2.328, 6.753, 7.214], [6.516, 4.897, 6.394], [5.877, 9.303, 8.205], [13.829, 2.086, 2.552], [1.181, 5.067, 13.786], [11.827, 12.558, 4.472], [2.691, 3.103, 4.729], [8.71, 11.172, 4.725], [4.523, 10.055, 4.947], [8.284, 5.648, 0.84], [5.292, 1.599, 8.872], [13.583, 9.232, 12.741], [7.156, 11.821, 0.398], [7.674, 12.315, 10.73]], "Se": [[11.509, 10.364, 14.085], [9.838, 13.23, 6.117], [14.046, 12.162, 10.159], [9.492, 8.81, 6.813], [13.66, 3.215, 0.038], [3.482, 12.551, 5.143], [4.926, 9.732, 2.412], [10.666, 10.678, 3.139], [1.361, 1.122, 11.79], [12.717, 7.97, 4.758], [3.949, 4.352, 6.697], [2.297, 8.532, 5.202], [7.354, 9.693, 10.407], [8.778, 2.025, 3.666], [7.204, 2.146, 7.148], [0.422, 4.928, 7.079], [14.203, 7.345, 0.407], [5.833, 13.373, 9.261], [6.556, 11.169, 6.337], [0.46, 8.601, 8.585], [9.788, 13.436, 9.687], [11.791, 9.132, 10.443], [6.03, 7.655, 6.012], [3.044, 3.152, 0.202], [0.598, 1.498, 4.953], [8.72, 13.038, 13.027], [11.912, 0.103, 2.6], [12.125, 4.01, 3.558], [0.784, 11.376, 13.232]], "Te": [[9.416, 1.946, 10.85], [6.637, 1.915, 13.906], [1.211, 0.068, 1.195], [10.218, 7.484, 1.598], [1.043, 5.485, 10.875], [4.267, 1.28, 3.243], [7.283, 13.009, 2.927], [9.935, 3.296, 0.451], [4.322, 3.156, 10.949], [3.301, 10.672, 8.551], [4.693, 12.186, 13.384], [11.003, 2.932, 6.713], [14.075, 12.077, 6.109], [7.574, 5.78, 12.403], [7.342, 9.043, 0.033], [11.707, 5.727, 12.084], [4.366, 6.946, 9.307], [1.656, 5.053, 2.964], [13.092, 1.235, 8.847], [5.855, 5.256, 2.194], [0.187, 10.758, 2.889], [8.612, 5.482, 4.454], [8.471, 5.547, 8.584], [3.597, 7.05, 13.629], [12.146, 14.32, 13.044], [2.826, 0.482, 7.935]]}}, "run_times": ["melt and quench on a learned NEP in LAMMPS, and an anneal on PET-MAD-S 1.6, 6 runs (100 atoms): 1,119 to 1,469 s each on 4 vCPUs (AMD EPYC).", "r²SCAN+rVV10 relaxation in VASP, 6 runs (100 atoms): 616 to 1,877 s each on 16 vCPUs (AMD EPYC).", "r²SCAN response to a field in VASP, 3 runs (100 atoms): 1,764 to 8,513 s each on 16 vCPUs (AMD EPYC).", "r²SCAN+rVV10 force constants in VASP, 2 runs (100 atoms): 509 to 758 s each on 16 vCPUs (AMD EPYC).", "r²SCAN+rVV10 elastic constants in VASP, 6 runs (100 atoms): 638 to 2,024 s each on 16 vCPUs (AMD EPYC, Intel Xeon).", "HSE06 levels in VASP, 4 runs (100 atoms): 159 to 341 s each on 16 vCPUs (AMD EPYC).", "r²SCAN optical spectrum in VASP, 4 runs (100 atoms): 400 to 593 s each on 16 vCPUs (AMD EPYC, Intel Xeon).", "r²SCAN response to a field in VASP, with no result: 130 s on 16 vCPUs (AMD EPYC)."]}